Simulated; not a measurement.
{"film": "amorphous Ga₂O₃", "defect": "one added H", "method": "Plane-wave PAW DFT in VASP 6.6.1, with the potentials In_d, Ga_d_GW, Zn, O and H, at 450 eV, in a periodic amorphous cell of about 72 metal atoms, made self-consistent at the one k-point (¼, ¼, ¼). Each run begins with a rough one in PBEsol, which in a charged cell gives a BRMIX warning, as it starts from neutral atoms. Every run is a single point at a structure that r²SCAN relaxed in our DFT code, in a cell that a learned potential had quenched. A defect's structure is a minimum from a search about one site. It needn't be the lowest there, nor its charge the stable one. The cell has one defect for about 100 O, and a uniform background cancels any charge. Its O are matched to the perfect film's by the least movement, which also names any vacant site, and a distance from the defect is from the nearest of that site and its H. r²SCAN and LAK are meta-GGAs, and HSE06 is a screened hybrid. A shift is a core electron's binding energy, as XPS sees it, less its element's mean in the perfect cell. An initial-state shift has no hole, and is that of the depth of r²SCAN's 1s level, for the metals too. A shift with the hole comes from the cost in total energy of taking an electron from one atom's O 1s, In 3d, Ga 2p or Zn 2p shell and out of the cell, while the valence electrons relax, without spin, and the atoms and the other core electrons are held. That cost less the 1s level's depth is set against its mean over eight O, or two atoms of that metal, drawn at random from the perfect cell, and the difference is added to the initial-state shift. A defect's cell is aligned with the perfect one on the levels of the half of the atoms that lie furthest from the defect. The atoms described are any hydroxyl's O, the nearest metal to any H on metal and, where electrons are trapped, the nearby metal or pair of metals whose spheres gain most s electrons in r²SCAN. Beside an H, those must also match the metals that hold the electrons in our DFT code. If that leaves no O or no metal, the most changed one is added, which is that within 4 Å whose 1s level the defect moves most, up or down. In, Ga and Zn count as bonded to O within 2.65, 2.35 and 2.5 Å, and to H within 2.45, 2.2 and 2.25, and H to O within 1.3.", "film's_making": "The film is modelled by 8 cubic, periodic and stoichiometric cells of 180 atoms, with no surface and no hydrogen of their own. A learned potential cooled each from a melt, at 10 K/ps from 1,900 to 700 K, at no pressure. r²SCAN relaxed the cells to zero pressure, though a cube keeps a shear stress of about 1 GPa, and aged them: it put a vacancy (neutral, and +2) or a proton at each O, or a hydride beside each metal atom, relaxed, undid that and relaxed again, and kept any form that was over 0.04 eV lower with no O–O or metal–metal bond. A wider search can still find lower ones. A sputtered or ALD film isn't made so, and its structure may differ.", "known_errors": "An initial-state shift can have the wrong sign beside a defect: in our first 450 or so defects, r²SCAN's hole added 0.4 to 1.0 eV at a hydroxyl, and took 0.3 to 1.0 eV from a metal with trapped electrons, 0.2 ± 0.1 from a hydride's metal and 0.1 ± 0.2 from an O beside a vacancy. Beside a charged defect that was alone, with no free carriers, the shifts would be roughly 0.2 eV higher for each positive charge and lower for each negative one, which can be 100% of them, and that isn't added. The few drawn atoms leave the zero of the shifts with a hole unsure by about 0.04 eV, or 8% of a shift of 0.5 eV. In five defects' cells, a cutoff of 600 eV or four k-points moved r²SCAN's shifts by at most 0.01 eV, or 2% of their mean size. Between gases, such shifts were within about 5% of those of PySCF with all electrons, though each metal had only two or three gases. No larger cell was tried, and no second code has repeated a film.", "lab_check": "Against hydroxyls' measured O 1s shifts in eight crystalline hydroxides and oxyhydroxides, r²SCAN's were 14% (0.16 eV) off on average, mostly too small, which passes our bar of 25%. LAK's and HSE06's were 12% off. In amorphous InGaZnO₄, ZnGa₂O₄ and ZnAl₂O₄, seven separations of O 1s from a metal's line, less the same in that metal's own oxide, were 92% (0.23 eV) off in r²SCAN, which misses that bar, though the sources themselves scatter by 0.1 to 0.3 eV. The shifts of metal–metal bonds in GaSe and InSe had the right sign and were 33% too small, but are too few for a test. No shift at a vacancy or a hydride was checked.", "series": "XPS shifts: added H atoms in amorphous Ga₂O₃", "cell": {"name": "cell 2, site 148", "atoms_with_no_defect": "Ga72 O108", "side_Å": 12.88, "film's_density_g/cm³": 5.26}, "charge": "−1", "hydrogen_is": "a hydroxyl", "atoms_within_4_Å_of_the_defect_or_described_below,_by_their_numbers_in_this_cell,_xyz_in_Å": "H 180: 0.00 0.00 0.00; O 113: -0.53 0.75 -0.40; O 150: 0.78 -0.84 1.10; Ga 2: -2.07 0.38 -1.32; Ga 39: -0.12 2.33 0.92; O 91: 0.50 -2.40 -1.01; O 149: 1.50 1.77 1.54; Ga 11: -0.47 -1.68 2.20; O 158: 1.76 1.38 -1.83; Ga 36: 1.84 -2.31 0.34; Ga 45: 2.29 0.07 1.94; O 157: -2.09 -0.63 2.26; O 131: -1.96 2.13 1.28; O 172: -2.44 -1.44 -1.51; Ga 27: -1.28 -2.91 -0.88; Ga 14: 0.34 1.51 -2.98; O 162: -1.21 -2.98 1.09; O 144: -1.45 1.14 -2.93; O 148: 0.32 3.42 -0.50; O 152: 3.22 -1.48 1.26; Ga 57: -2.41 1.11 2.75; O 97: -3.67 1.07 -0.66; Ga 42: 0.83 -1.55 4.19", "about_this_form": ["Its H is bonded as at charge +1, and metals nearby trap the two further electrons. Except in Ga-rich films with no In, such forms nearly always lie over their site's form at +1 in HSE06, even with the Fermi level at the conduction edge.", "The film doesn't go back once this defect is undone, so its changes include a lasting rearrangement."], "atoms": [{"line": "O 1s of atom 113", "is": "a hydroxyl's O", "neighbours_(and_how_many_O_each_metal_has)": "Ga at 1.84 Å (4 O), Ga at 2.10 Å (5 O); H at 1.003 Å", "from_the_defect_Å": 1.0, "in_the_perfect_film": "Ga at 1.85 Å (4 O), Ga at 1.86 Å (4 O), Ga at 2.15 Å (5 O)", "moved_from_there_Å": 0.56, "initial-state_shift_in_r²SCAN_eV": 0.06, "of_which_the_change_from_the_perfect_film_eV": -0.05, "shift_with_the_hole_eV": {"r²SCAN": 0.53, "LAK": 0.59, "HSE06": 0.52}}, {"line": "Ga 2p of atom 11", "is": "a metal with a share of the trapped electrons", "neighbours": "O at 1.86, 1.87 and 1.93 Å; nearest metal Ga at 2.39 Å", "from_the_defect_Å": 2.81, "in_the_perfect_film": "O at 1.83, 1.84, 1.85 and 1.89 Å; nearest metal Ga at 2.89 Å", "moved_from_there_Å": 1.22, "s_electrons_gained_in_r²SCAN": 0.12, "initial-state_shift_in_r²SCAN_eV": -0.26, "of_which_the_change_from_the_perfect_film_eV": -0.22, "shift_with_the_hole_eV": {"r²SCAN": -0.66, "LAK": -0.71, "HSE06": -0.7}}, {"line": "Ga 2p of atom 42", "is": "a metal with a share of the trapped electrons", "neighbours": "O at 1.87, 1.90 and 1.94 Å; nearest metal Ga at 2.39 Å", "from_the_defect_Å": 4.55, "in_the_perfect_film": "O at 1.83, 1.87, 1.87 and 1.91 Å; nearest metal Ga at 2.91 Å", "moved_from_there_Å": 0.23, "s_electrons_gained_in_r²SCAN": 0.1, "initial-state_shift_in_r²SCAN_eV": 0.07, "of_which_the_change_from_the_perfect_film_eV": -0.43, "shift_with_the_hole_eV": {"r²SCAN": -0.29, "LAK": -0.32, "HSE06": -0.32}}], "other_atoms_within_4_Å": {"columns": "the atom (and its neighbours), its distance from the defect in Å, its initial-state shift in r²SCAN, and the change in that from the perfect film, in eV", "rows": ["O 150 (Ga3) 1.59 -0.51 -0.86", "Ga 2 (4 O) 2.48 0.38 0.04", "Ga 39 (5 O) 2.51 -0.27 -0.19", "O 91 (Ga3) 2.65 -0.88 -0.46", "O 149 (Ga3) 2.78 -0.53 -0.37", "O 158 (Ga3) 2.89 0.25 -0.09", "Ga 36 (5 O, was 4 O) 2.97 -0.69 -0.44", "Ga 45 (5 O) 3.00 -0.73 -0.19", "O 157 (Ga3) 3.15 0.60 0.34", "O 131 (Ga3) 3.16 -0.15 0.02", "O 172 (Ga3) 3.21 0.39 0.23", "Ga 27 (5 O) 3.30 -0.17 0.03", "Ga 14 (4 O) 3.35 0.57 0.06", "O 162 (Ga3) 3.39 -0.29 0.07", "O 144 (Ga3) 3.46 0.71 -0.15", "O 148 (Ga3) 3.47 -0.13 -0.25", "O 152 (Ga3) 3.76 -1.06 -0.45", "Ga 57 (4 O) 3.82 0.10 0.28", "O 97 (Ga3) 3.88 0.51 0.08"]}, "initial-state_shifts_in_r²SCAN_of_the_cell's_107_O_other_than_a_hydroxyl's": {"mean_change_from_the_perfect_film_of_the_12_within_4_Å_eV": -0.16, "greatest_eV": {"here": 0.71, "at_the_same_sites_in_the_perfect_film": 0.86}, "number_over_+0.8_eV": {"here": 0, "at_the_same_sites_in_the_perfect_film": 2}}, "rough_addition_to_the_shifts_beside_the_defect_if_it_were_alone,_with_no_background_or_free_carriers,_as_a_point_charge_in_the_film's_calculated_static_permittivity_eV": -0.24, "mean_seconds_for_one_hole_on_16_vCPUs,_with_the_last_two_starting_from_r²SCAN's_orbitals": {"the start in PBEsol": 325, "r²SCAN": 396, "LAK": 400, "HSE06": 3032}, "run_times": ["r²SCAN ground state, with core levels and field gradients, in VASP, 2 runs (180 to 181 atoms): 594 to 683 s each on 16 vCPUs (AMD EPYC).", "single points with a core hole in r²SCAN, then LAK, then HSE06, in VASP, 3 runs (181 atoms): 3,504 to 5,160 s each on 16 vCPUs (AMD EPYC, Intel Xeon).", "LAK ground state, with core levels and field gradients, in VASP (181 atoms): 862 s on 16 vCPUs (AMD EPYC).", "HSE06 ground state, with core levels and field gradients, in VASP (181 atoms): 3,237 s on 16 vCPUs (AMD EPYC)."]}